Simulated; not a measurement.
{"formula": "SrIrGe", "space_group": "P-6m2", "property": "optical response and colour of a metal", "method": {"name": "r²SCAN", "program": "dft", "known_error": "In our tests on 21 metals, its reflectance near 633 nm missed the measured one by 4 percentage points in the median, but by 19 to 28 in copper, TiN and AuAl₂, and in an earlier test by 38 in VN."}, "notes": ["The spectrum is that of independent particles, without local fields or spin–orbit coupling. The free electrons' damping isn't calculated, but taken as 0.1 eV. The transitions between bands are smeared by 0.1 eV, and their lifetimes, which would smooth peaks and dips, are left out.", "A reflectance is a flat surface's at normal incidence, and the colour is that of its mirror reflection in daylight. They and ε are means over polarisations. The film is free-standing and has that mean ε, and the sunlight is AM1.5G. The sphere is far smaller than the wavelength, and a value for a range is a mean over photon energy. The dip is the lowest clear local minimum from 390 to 750 nm, and its place is only rough.", "The lowest plasmon is taken as the first energy at which ε₁ rises through zero with an ε₂ under 2, or under 5 if that zero is sharp. The strongest peak of energy loss can lie far higher."], "caution": "The crystal's structure or ground state is in some doubt; see the notes after the results.", "values": {"unscreened_plasma_energy_of_free_electrons_eV": 5.26, "least_unscreened_plasma_energy_over_polarisations_eV": 2.27, "polarisation_of_plasmon_and_onset": "across c", "lowest_plasmon_eV": 4.59, "interband_onset_eV": null, "width_of_clear_window_above_plasmon_eV": 0.0, "reflectance_percent": {"450 nm": 50, "550 nm": 51, "633 nm": 52, "650 nm": 52}, "permittivity_at_633_nm": {"ε1": -3.4, "ε2": 15}, "dip_in_reflectance": {"wavelength_nm": 430, "reflectance_percent": 49}, "interband_ε2": {"0.5 eV": 29, "0.75 eV": 9.4, "1 eV": 4.7, "1.25 eV": 3.3, "1.5 eV": 9.0, "2 eV": 14, "3 eV": 9.3, "5 eV": 4.0}, "plasmonic_quality_−ε1/ε2_at_633_nm": 0.22, "colour_CIELAB": {"L*": 77, "a*": -1, "b*": 1, "C*": 1}, "sunlight_absorbed_by_an_opaque_piece_percent": 45, "daylight_through_a_10_nm_film_percent": 35, "width_of_hyperbolic_range_eV": 0.3, "absorption_of_a_small_sphere_in_water_um2_per_um3": {"400 to 700 nm": 17, "700 to 1350 nm": 6.4}, "mean_interband_ε2_from_800_to_2500_nm": 8.2}, "structure": {"cell": {"a": 4.174, "c": 4.718}, "sites": [["Sr", "1a", 0, 0, 0], ["Ir", "1d", "1/3", "2/3", 0.5], ["Ge", "1f", "2/3", "1/3", 0.5]], "relaxed_in": "r²SCAN", "starting_structure": "a calculated one from the Alexandria database"}, "ground_state": {"method": "r²SCAN", "program": "dft", "energy_above_hull_meV_per_atom": 62, "magnetic_order": "none"}, "notes_on_the_results": {"notes": ["The free electrons' plasma energy is 5.26 eV (6.2 across c and 2.3 along c). The plasmon is given for light polarised across c, where the crystal conducts best. That polarisation's ε₁ first rises through zero at 1.47 eV, but with an ε₂ of 11 that is too damped to count as a plasmon. The lowest zero that is sharp, or has little loss, is the plasmon at 4.59 eV. By axis, the lowest plasmons are: 4.59 eV (a zero at 1.47 eV is too damped) across c and none under 8 eV (a zero at 0.84 eV is too damped) along c.", "Up to 8 eV, the mean ε₂ of the transitions between bands has local peaks of 17 at 1.8 eV and 4.2 at 6.2 eV. For light polarised across c, the ε₂ of the transitions between bands is already over 1 at 0.3 eV, the lowest energy that is looked at, so no onset is given. It is over 1 at the plasmon, so no clear window, in which it would stay under 1, opens there.", "At 633 nm, by axis, ε is −9.2 + 20i across c and 8.2 + 5.2i along c. Depending on the polarisation, it reflects 64% across c and 28% along c, a contrast of 36 points.", "Between 0.5 and 5 eV, a small sphere of it in water absorbs with its most prominent peak at 4.20 eV, where its cross-section for each volume is 106 μm² per μm³ and ε is −2.4 + 2.8i for the polarisation that absorbs most. The sphere's plasmon needs ε₁ near −3.5 and a small ε₂.", "From 1.06 eV to 1.36 eV the crystal is hyperbolic: ε₁ is negative for one polarisation and positive for another, and in both larger in size than ε₂. The loss matters least at 1.28 eV, where ε is −13 + 5.7i across c and 5.3 + 2.4i along c. Its lower end is set by the positive ε₁, and just beyond it ε is 3.0 + 3.1i along c. Its upper end is set by the negative ε₁, and just beyond it ε is −6.2 + 6.6i across c.", "The remaining notes are on the crystal's structure and ground state.", "Another structure of this formula, one from Alexandria in space group P4/nmm, lies 50 meV per atom below the crystal."]}, "run_times": {"this_property": ["r²SCAN single point with independent-particle optics (3 atoms, 1,089 k-points, 52 bands, k·p interpolation between the k-points): 42 s on 4 vCPUs (Intel Xeon)."]}}